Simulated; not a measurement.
{"formula": "ZnInGaO4", "space_group": "R3m", "property": "core-level shift in X-ray photoemission", "of": {"line": "Ga 2p", "reference": "gallium, in space group 64"}, "method": {"name": "r²SCAN without spin–orbit coupling, with a core electron taken out of one atom in a supercell of 112 atoms, and the valence electrons relaxed (ΔSCF). Our own script subtracts the reference crystal's result", "program": "VASP 6.6.1, with our DFT code and pydefect 0.10.1 for a charged supercell's images", "known_error": "In our tests on 16 lines of oxides with a gap, 11 shifts were 0.4 to 1.5 eV above the measured ones, by 1.1 on average, and the others, which were Ti's and those of the narrow-gap Bi₂O₂Se, were up to 0.8 below them."}, "notes": ["The hole leaves the supercell charged. The screening part includes a correction of +0.46 eV for its periodic images, with the electrons' permittivity of 4.1 that our DFT code gives in r²SCAN.", "Counted from the valence band's top, as the known error's measurements of such crystals are too, a shift tells as much of that top as of the atom's charge. Counted from the Fermi level, as most spectra are, the line would lie higher by up to that top's real distance from the conduction band. The top is r²SCAN's, whose error differs between kinds of state, so a small shift between two crystals with unlike tops may be the functional's.", "A positive shift is a higher binding energy than the reference's. The initial-state part is from the level's depth in the ground state, and the screening part is positive where the hole is screened less well than in the reference. Satellites, vibrations and surfaces are left out.", "The level's depth is from the crystal's own cell, and the screening part from two runs of the supercell with the same settings, with the hole and without. There the hole's atom is a species of its own, and the others may have softer PAW files.", "The reference was calculated at its measured structure.", "The remaining notes are on the crystal's structure and ground state.", "The gap of an oxide of Zn, Cd, In or tetravalent Sn in r²SCAN is often half the real one."], "values": {"binding_energy_from_the_valence_band_top_eV": 1115.9, "binding_energy_shift_eV": -0.5, "initial_state_part_eV": -2.6, "screening_part_eV": 2.1, "counted_from": "the valence band's top", "reference_counted_from": "the Fermi level"}, "structure": {"cell": {"a": 3.311, "c": 25.764}, "sites": [["Zn", "3a", 0, 0, 0], ["In", "3a", 0, 0, 0.2157], ["Ga", "3a", 0, 0, 0.4316], ["O", "3a", 0, 0, 0.0977], ["O", "3a", 0, 0, 0.3553], ["O", "3a", 0, 0, 0.5074], ["O", "3a", 0, 0, 0.9235]], "relaxed_in": "r²SCAN", "starting_structure": "a calculated one from the Materials Project"}, "ground_state": {"method": "r²SCAN", "program": "our DFT code", "energy_above_hull_meV_per_atom": 22, "magnetic_order": "none"}, "run_times": {"this_property": ["Our DFT code, r²SCAN DFPT permittivity and Born charges with their ground state (7 atoms, 338 k-points, further k-points of its own for the field's response): 18 s on 16 vCPUs (AMD EPYC).", "pydefect, image-charge correction: 2 s on 4 vCPUs (AMD EPYC).", "Its runs, timed or not, include those on its reference."]}}